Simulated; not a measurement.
{"formula": "MgV4O8", "space_group": "Pm", "property": "a calculation that gave no result", "of": {"calculation": "a fit to the energies of spin orders", "settings": {"transition": "Curie"}}, "method": {"name": "a fit to the energies of spin orders, for the crystal as relaxed in r²SCAN+U (U = 1 eV on V)", "program": "The DFT code for the ground state"}, "notes": ["The remaining notes are on the crystal's structure and ground state.", "In our tests on oxides, the gap in r²SCAN with a U missed measured ones by 0.5 eV on average, and was about as often too wide as too narrow.", "r²SCAN+U can choose the wrong magnetic order, or give one to a crystal that really has none."], "caution": "The crystal's structure or ground state is in some doubt; see the notes after the results.", "structure": {"cell": {"a": 5.079, "b": 3.005, "c": 9.021, "beta": 89.36}, "sites": [["Mg", "1a", 0, 0, 0], ["V", "1a", 0.0001, 0, 0.3075], ["V", "1a", 0.6039, 0, 0.7773], ["V", "1b", 0.1146, 0.5, 0.5756], ["V", "1b", 0.5065, 0.5, 0.08], ["O", "1a", 0.2525, 0, 0.4465], ["O", "1a", 0.3714, 0, 0.9533], ["O", "1a", 0.71, 0, 0.1727], ["O", "1a", 0.9385, 0, 0.6717], ["O", "1b", 0.1506, 0.5, 0.1717], ["O", "1b", 0.4157, 0.5, 0.6862], ["O", "1b", 0.7829, 0.5, 0.9134], ["O", "1b", 0.8606, 0.5, 0.4178]], "relaxed_in": "r²SCAN+U (U = 1 eV on V)", "starting_structure": "a calculated one from the Materials Project"}, "ground_state": {"method": "r²SCAN+U", "program": "dft", "energy_above_hull_meV_per_atom": 81, "magnetic_order": "ferromagnetic"}, "notes_on_the_results": {"notes": ["The calculation in r²SCAN+U (U = 1 eV on V) gave no ordering temperature. The couplings were to be fitted to the energies of collinear orders. 15 runs were made, in cells of up to 26 atoms, of which 4 are left out, for moments that changed their sizes or directions. The k-meshes have 72 to 144 points. That leaves too few to fix the couplings, so there are no values. Spins that turn over or change size with their order don't follow a Heisenberg model.", "The remaining notes are on the crystal's structure and ground state.", "Another structure of this formula, one from the Materials Project in space group C2/m, lies 14 meV per atom below the crystal."]}, "run_times": {"this_calculation": ["r²SCAN+U single point, 5 runs (13 atoms, 144 k-points, spin-polarised): 33 to 65 s each on 4 vCPUs (AMD EPYC), summing to 4.3 min.", "r²SCAN+U single point, 10 runs (26 atoms, spin-polarised): from 25 s (72 k-points) to 58 s (84 k-points) on 16 vCPUs (AMD EPYC), summing to 6.0 min.", "Together these used 1.9 vCPU-hours."]}}